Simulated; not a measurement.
{"formula": "BaCaPuO6", "space_group": "P-31c", "property": "refractive index and optical absorption", "method": {"name": "r²SCAN by independent particles, moved to HSE06's gap, without excitons, local fields, phonons or spin–orbit coupling", "program": "dft", "known_error": "In our tests on 54 crystals with direct gaps over 1.2 eV, it missed the refractive index measured below the gap by 3% on average, while Abbe numbers were about a quarter too high, and absorption near the edge was often only half the measured."}, "notes": ["The onsets share the error of HSE06's gap. In our three tests on gaps that end in an empty f level, HSE06 without spin–orbit coupling lay 0 to 1.1 eV above the measured optical gap.", "The remaining notes are on the crystal's structure and ground state.", "The ground state's two gaps alone don't show whether spin–orbit coupling has inverted the bands.", "Where empty 5f levels set the gap, that in r²SCAN can be far narrower than a hybrid functional's, and we haven't tested it against measurement.", "With spin–orbit coupling a gap in r²SCAN is usually too narrow, unless the bands are inverted, so it needn't be nearer the real one than the gap without."], "caution": "Some of these results are doubtful; see the notes after them.", "structure": {"cell": {"a": 5.849, "c": 10.645}, "sites": [["Ba", "2b", 0, 0, 0], ["Ca", "2c", "1/3", "2/3", 0.25], ["Pu", "2d", "2/3", "1/3", 0.25], ["O", "12i", 0.0455, 0.3978, 0.6481]], "relaxed_in": "r²SCAN", "starting_structure": "a calculated one from the Alexandria database"}, "values": {"refractive_index_at_long_wavelengths": 2.04, "electronic_permittivity": 4.15, "refractive_index_at_589_nm": 2.15, "refractive_index_at_589_nm_by_polarisation": {"across c": 2.18, "along c": 2.1}, "birefringence_at_long_wavelengths": 0.07, "birefringence_at_589_nm": 0.077, "abbe_number": null, "onset_of_direct_absorption_at_1_per_μm_eV": 2.5, "onset_above_band_gap_eV": 0.03, "onset_of_direct_absorption_at_10_per_μm_eV": 3.67, "direct_absorption_at_589_nm_per_μm": 0, "efficiency_of_an_ideal_solar_cell_0.5_μm_thick_by_direct_absorption_percent": 9.8}, "ground_state": {"method": "r²SCAN", "program": "dft", "energy_above_hull_meV_per_atom": 141, "magnetic_order": "none"}, "notes_on_the_results": {"notes": ["Every transition is moved up by 1.74 eV, which makes the least direct gap 2.47 eV, as in HSE06. That is also its band gap.", "The transition across r²SCAN's least direct gap, at Γ, is forbidden or nearly so: its Kane energy 2|p|²/m is under 0.01 eV. No transition at that point up to 3.0 eV higher has a mean Kane energy of 1 eV.", "The polarisations' onsets lie close together: their spread, from where one reaches 1 per μm to where all do, is 0.02 eV.", "Up to 9 eV, the mean ε₂, smoothed by 0.1 eV, has peaks of 0.73 at 2.6 eV, 7.5 at 4.2 eV, 7.6 at 7.2 eV and 7.1 at 8.7 eV.", "The mean index rises by 0.2085 from 656 to 486 nm, for an Abbe number of 5.5, which doesn't count, since the crystal absorbs at or near those wavelengths.", "Sunlight (AM1.5G) offers 6.6 mA/cm² above the band gap of 2.47 eV, of which a film 500 nm thick on a mirror, with no reflection at its front, absorbs 4.9. With only the radiative loss of a perfect absorber with that gap, a film's efficiency would be 9.8%. That is as uncertain as the absorption near the edge.", "The shift exceeds the gap that it corrects, so the strength of the absorption near the edge is uncertain. If p, d or f levels of Pu form a band edge, spin–orbit coupling mixes them, which can brighten a weak or forbidden transition, though not one that parity forbids. r²SCAN misplaces the f levels of Pu, so the transitions from or to them are unreliable.", "Spin–orbit coupling, which is left out, narrows the least direct gap by 0.44 eV, and may move the onsets by as much. The absorption at 589 nm could then be much stronger. A solar cell's efficiency could be far from this one."]}, "run_times": {"this_property": ["HSE06 single point with band energies (18 atoms, 75 k-points, bands at 4 k-points): 3.1 min on 16 vCPUs (Intel Xeon).", "r²SCAN single point with independent-particle optics, 2 runs (18 atoms, 144 k-points): 42 s (1 k-point for the optics, 69 empty bands) and 25 min (108 empty bands, k·p interpolation between the k-points) on 4 vCPUs (Intel Xeon).", "Together these used 2.5 vCPU-hours."]}}